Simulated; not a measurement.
{"formula": "Cs2Tl2MnCl6", "space_group": "C2/m", "property": "magnetic ground state among collinear orders", "method": {"name": "r²SCAN+U+rVV10 (U = 1.7 eV on Mn)", "program": "dft", "known_error": "On oxides and halides with a U in our tests, it told rightly whether a magnet has a net moment or is an antiferromagnet in 158 of 184, missed measured ordered moments by 0.3 μB on average, and gave an order to 10 of 11 that really have none. Its competing phases and elements may have used any of our builds. Put on one zero, their energies agreed within 0.13 meV per atom in nine of ten, but about one magnetic run in fifty ended in another state."}, "notes": ["The moments are spins alone, and a site's is that within a sphere whose radius is about 0.4 of its atom's shortest bond.", "The values with spin–orbit coupling rest on a further run, with no atom moved and the spins started along c. All the others leave it out.", "In our tests on five chlorides and bromides, the gap in r²SCAN with a U was up to 1.5 eV too narrow.", "With spin–orbit coupling a gap in r²SCAN+U+rVV10 is usually too narrow, so it needn't be nearer the real one than the gap without."], "caution": "Some of these results are doubtful; see the notes after them.", "values": {"magnetic_order": "ferromagnetic", "kind_of_order_is_decided_in_this_method": false, "net_moment_μB_per_formula_unit": 5.0, "magnetisation_T": 0.16, "site_moments_μB": {"Mn": 4.52}, "with_spin_orbit": {"sizes_of_spin_moments_μB": {"Mn": 4.52}, "net_spin_moment_μB_per_formula_unit": 5.0}, "without_it_on_the_same_k_points": {"sizes_of_spin_moments_μB": {"Mn": 4.52}, "net_spin_moment_μB_per_formula_unit": 5.0}, "list_of_orders": [{"order": "spins opposed in none of the Mn–Mn pairs at 6.95 Å and all at 7.90 Å", "energy_meV_per_magnetic_atom": -0.2}, {"order": "spins opposed in none of the Mn–Mn pairs at 6.95 Å and half at 7.90 Å", "energy_meV_per_magnetic_atom": -0.2}, {"order": "spins opposed in all of the Mn–Mn pairs at 6.95 Å and none at 7.90 Å", "energy_meV_per_magnetic_atom": -0.2}, {"order": "spins opposed in all of the Mn–Mn pairs at 6.95 Å and all at 7.90 Å", "energy_meV_per_magnetic_atom": -0.1}, {"order": "parallel spins", "energy_meV_per_magnetic_atom": 0}]}, "structure": {"cell": {"a": 8.546, "b": 13.3, "c": 6.953, "beta": 111.72}, "sites": [["Cs", "4g", 0, 0.3478, 0], ["Tl", "4h", 0, 0.1806, 0.5], ["Mn", "2a", 0, 0, 0], ["Cl", "4i", 0.1643, 0, 0.7569], ["Cl", "8j", 0.2026, 0.1352, 0.2231]], "relaxed_in": "r²SCAN+U+rVV10 (U = 1.7 eV on Mn)", "starting_structure": "a calculated one from the Alexandria database"}, "ground_state": {"method": "r²SCAN+U+rVV10", "program": "dft", "energy_above_hull_meV_per_atom": 90}, "notes_on_the_results": {"notes": ["By their coarse meshes of k-points, the list's energies can be several meV off.", "The lowest orders that were compared lie within 1 meV per magnetic atom of each other, so in this method the crystal would order only below about 10 K, if at all, unless other pairs of spins couple more strongly.", "The magnetic order is undecided, since the lowest states are too close to rank with confidence. One of them has opposed spins and no net moment, and the values are for another.", "No state is clearly lower than this one, of those found from ten collinear starts. The list's distances and energies, per Mn, are from rougher runs with fewer k-points, on the structure relaxed from parallel spins. With the full k-points, and relaxed only where that promised a gain, the best other state lies 0.2 meV per Mn lower. That is so slight that parallel spins are shown by convention. In the rougher runs, an opposed order at −0.1 meV per Mn has a gap in r²SCAN+U+rVV10 that is 0.14 eV wider than parallel spins'. The list leaves out further states, from −0.1 up."]}}